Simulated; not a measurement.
{"formula": "LaFeGa3", "space_group": "Pm-3m", "property": "relaxed structure and formation energy", "method": {"name": "r²SCAN", "program": "dft", "known_error": "On magnetic metals in our tests, it missed measured formation enthalpies by 0.08 eV per atom and volumes by 2% on average. Its competing phases and elements may have used any of our builds. Put on one zero, their energies agreed within 0.13 meV per atom in nine of ten, but about one magnetic run in fifty ended in another state."}, "notes": ["A learned potential took the relaxation's first steps, and DFT finished it. No distortion of lower symmetry was looked for, except any that an order of spins or orbitals brings, so the crystal may be unstable against one.", "The hull is built from a list of measured and predicted phases of these elements, in the same method. Most of those were relaxed by a learned potential and then loosely by DFT, which in a few left the potential's cell as it was.", "In our tests the cohesive energies of 22 transition metals missed by 0.4 eV per atom on average, and a compound carries its elements' errors in proportion.", "The states at the Fermi level are averaged over about 0.1 eV.", "The formation energy is relative to double hcp La, ferromagnetic bcc Fe and α-Ga.", "Our list of phases has no other structure of this formula, so none was compared.", "r²SCAN puts the magnetic metals Cr, Fe and Co too low in energy beside many of their compounds, so one that has been made can seem unstable, most of all where that element is among its competing phases. In our tests, the formation energies of CoSb, Co₂P, Zr₂Co, HfCo₂, FeGe, FeSi and Cr₃Si lay about 0.1 to 0.2 eV per atom above measured ones, but those of Pt's alloys with Cr or Fe (CrPt₃, FePt, FePt₃ and Fe₃Pt) lay about as far below.", "r²SCAN can give a metal moments that are too large, or that the real one lacks, and can choose the wrong order."], "caution": "Some of these results are doubtful; see the notes after them.", "values": {"formation_energy_eV_per_atom": -0.415, "energy_above_hull_meV_per_atom": 152, "cohesive_energy_eV_per_atom": 3.84, "band_gap_eV": 0.0, "states_at_fermi_level_per_eV_per_atom": 0.33, "unenhanced_sommerfeld_coefficient_mJ_per_K2_per_mol_of_atoms": 0.78, "density_g_per_cm3": 6.81, "volume_Å3_per_atom": 19.69, "magnetic_order": "antiferromagnetic", "kind_of_order_is_decided_in_this_method": true, "net_moment_μB_per_formula_unit": 0.0, "dimensions_of_bonding": 3, "is_polar": false, "nearest_neighbours_Å": {"Fe–Ga": 2.31, "La–Ga": 3.26}, "neighbours": {"La": "12 Ga at 3.26 Å [cuboctahedron]", "Fe": "6 Ga at 2.31 Å [octahedron]", "Ga": "2 Fe at 2.31 Å (180° apart), 4 La at 3.26 Å and 8 Ga at 3.26 Å"}, "shortest_distances_of_other_pairs_Å": {"La–Fe": 4.0}, "lowest_mixture_of_other_formulas": [{"formula": "La3Ga8", "space_group": "Immm", "share_of_atoms": 0.733, "formation_energy_eV_per_atom": -0.727, "structure_is_from": "Alexandria"}, {"formula": "Fe3Ga", "space_group": "Pm-3m", "share_of_atoms": 0.267, "formation_energy_eV_per_atom": -0.126, "structure_is_from": "the Materials Project"}], "energy_above_that_mixture_meV_per_atom": 152}, "structure": {"cell": {"a": 4.617}, "sites": [["La", "1a", 0, 0, 0], ["Fe", "1b", 0.5, 0.5, 0.5], ["Ga", "3c", 0, 0.5, 0.5]], "relaxed_in": "r²SCAN", "before_relaxation": {"source": "a calculated one from the Alexandria database", "space_group": "Pm-3m", "cell": {"a": 4.578}, "sites": [["La", "1a", 0, 0, 0], ["Fe", "1b", 0.5, 0.5, 0.5], ["Ga", "3c", 0, 0.5, 0.5]]}}, "notes_on_the_results": {"notes": ["In its magnetic order, a distortion strains the crystal by up to 0.3%, which is averaged out in the structure that is given."]}, "run_times": {"relaxation_and_ground_state": ["The learned potential PET-OMat, first guess at the structure, which DFT may not use (5 atoms): 9 s on 4 vCPUs (AMD EPYC).", "r²SCAN single point, 15 runs: from 4 s (5 atoms, 250 k-points, spin-polarised, light settings) to 18 s (10 atoms, 216 k-points, spin-polarised, light settings) on 4 vCPUs, summing to 2.4 min.", "r²SCAN single point (10 atoms, 486 k-points, spin-polarised): 8 s on 16 vCPUs (AMD EPYC).", "r²SCAN relaxation (5 atoms, 500 k-points, spin-polarised, 5 steps): 17 s on 4 vCPUs (Intel Xeon).", "r²SCAN relaxation (10 atoms, 192 k-points, spin-polarised, 4 steps): 13 s on 16 vCPUs (AMD EPYC).", "r²SCAN single point with band energies (10 atoms, 486 k-points, bands at 121 k-points, spin-polarised): 12 s on 16 vCPUs (AMD EPYC).", "Together these used 20 vCPU-minutes."]}}